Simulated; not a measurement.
{"title": "Selective deposition: a molecule's loss from a full layer of HCOOH [formic acid] on amorphous Si₃N₄ with 4.3 NH₂ and 4.3 NH per nm², by H₂O [water]", "notation": "A star marks what is bound to the surface. Where an atom or a bond is called the face's, it may be the layer's.", "scope": "Only a few sorts of loss were searched, and “the by-product” is whatever leaves the layer. No other isomer of what leaves was searched.", "series": [{"series": "Selective deposition: a molecule's loss from a layer of HCOOH [formic acid] on each surface, by H₂O [water]", "what_changes": "the surface"}, {"series": "Selective deposition: a molecule's loss from a layer of each inhibitor on amorphous Si₃N₄ with 4.3 NH₂ and 4.3 NH per nm², by H₂O [water]", "what_changes": "the inhibitor"}, {"series": "Selective deposition: a molecule's loss from a layer of HCOOH [formic acid] on amorphous Si₃N₄ with 4.3 NH₂ and 4.3 NH per nm², by each co-reactant", "what_changes": "the co-reactant"}], "method": {"slab": "The slab was cut from a glass that learned NEP potentials quenched from the melt, and that r²SCAN+rVV10 relaxed to zero stress. Its lower part is held, and the cut bonds there are capped with H. The learned PET-MAD-S 1.6 annealed both the glass and the slab's top, and r²SCAN+rVV10 then chose among several forms. It carries a layer of CHO₂ from HCOOH, held by O–Si bonds, in place of some of the face's NH₂ (HCOOH + NH₂* → CHO₂* + NH₃), with 5 in the cell, or 4.3 per nm². Learned potentials proposed that packing, and it's full by our own criterion. For each sort of loss up to three molecules were tried, from the half that the potential finds better held (or the nearest pairs, for a disulfide), and the easiest is given. A weaker one may go sooner, and the last ones later. For this record DFT relaxed all but the 39 held atoms of the slab's 110 (Si₃₁C₅H₂₃N₄₁O₁₀), in a periodic cell of 10.73 by 10.87 Å at 87° (1.16 nm²) that is 27.5 Å high.", "dft": "Plane-wave PAW DFT, with a cutoff of 540 eV (around which the plane waves fade out), the Γ point alone, Gaussian smearing of 0.01 eV and a dipole correction. Each gas is one molecule in a box, at the same cutoff. Structures were converged on r²SCAN+rVV10's own forces, to 0.03 eV/Å unless a doubt says otherwise, by our optimiser, in which a learned potential only chooses the next point. Each energy is then a single point with a search for lower electronic states, magnetic ones included. The values in HSE06-D3(BJ), optB88-vdW, rev-vdW-DF2 and ωB97M-V are such single points on r²SCAN+rVV10's structures, and not those methods' own minima or saddles.", "search_for_poses": "The bound state is the lowest unreacted one that the searches for reactions met, so only places near the reacting sites were tried.", "search_for_reactions": "The sorts of reaction were chosen by rule, from the molecule's groups and the face's sites. Each was searched with the potential PET-MAD (PET-MAD-S 1.6, learned from r²SCAN without spin), with D3(BJ) added, from many docked starts at a few sites of each kind, by climbing from half-made bonds and by driving them. DFT followed the likeliest paths of the likeliest sorts, going by their tops and by how firmly their products are held. A product is its own path's, and a lower one may lie at another site. A saddle has a negative curvature in DFT, and was followed down on both sides. No barrier was searched for between the gas, the bound state and a path's own start. A lower path, or another reaction altogether, may exist.", "warnings": "The optimiser's points go through the program's interface for dynamics, which can warn of a trajectory's energy whenever the search jumps to an unrelated structure. A real change of electronic state at a given structure shows against its single point, and is then listed as a doubt.", "states": "All of these are r²SCAN+rVV10's, unless a key names another method. An atom's number is its place in the cell, and a bonded neighbour is any atom within about 1.3 times the sum of the covalent radii, which at a saddle can be a mere contact. Energies count from the surface before the step, with any arriving gas far away. An imaginary wavenumber is from DFT's curvature along a direction that the optimiser's model gave, so its size is a lower limit. A slab's gap and edges are those of the whole thin slab at its k-points, surface states and underside included, so they aren't the material's own. Where a molecule has no bound empty level, its LUMO is a state of its box. The dipole is the whole cell's, and is positive where its positive end is on top. Lists of vibrations hold the other atoms still, and so can give a smaller imaginary one. Positions are those of the molecule and the atoms that hold it, with the vacuum along +z."}, "known_errors": ["This method's transition states missed our check against measurements: r²SCAN+rVV10 put 18 of 19, mostly of small molecules on silicon and metals, lower against the gas than experiments do, and was off by 0.38 eV on average (76% of their mean size, or 3.7 decades in a rate at 250 °C), and rev-vdW-DF2 by 0.30 eV (59%). A second check judged r²SCAN+rVV10's mean errors by pass marks that we fixed beforehand. Its measurements are mostly of small molecules, and its desorptions mostly of weakly bound ones, near 200 K. The 55 free-energy barriers to desorption from metals were 22% off, mostly too high, which passes, but is no better than guessing one value for all (rev-vdW-DF2 was 30% off, mostly too low, and misses). Without Au and Ag r²SCAN+rVV10's error is 32%, which would miss. The 31 on bare oxides and graphite were 18% off, which passes (rev-vdW-DF2 was 29% off, and misses). The 20 prefactors of desorption were 1.5 decades off, mostly too high, which only just passes, but is no better than guessing one value for all. The 16 free-energy barriers to a first reaction on metals were 26% off, mostly too low, which misses (rev-vdW-DF2 was 26% off, mostly too low, and misses). The 14 free-energy barriers to a layer's decomposition on metals were 51% off, mostly too high, which misses, and is no better than guessing one value for all (rev-vdW-DF2 was 50% off, and misses). The worst was four times too high, in a perfect layer that left its fragments no free site, and 3 more layers gave no value. The 10 chances that a precursor reacts at a collision were 4.2 decades off, too high in 8, which misses, and is no better than guessing one value for all (rev-vdW-DF2 was 4.0 decades off, too high in 8, and misses). About half of those references are our estimates from the dose that saturates a face, whereas the calculation is for its best site. The 12 chances that H₂ or CH₄ reacts at a collision with a metal were 1.6 decades off, too high in 12, which passes (rev-vdW-DF2 was 1.0 decades off, too high in 10, and passes). The 43 full layers' densities were 27% off, which misses. On metals the outcome was right for 42 of 43 molecules that react on heating, and 18 of 27 that leave whole, which misses. Another 5 of its slowest cases hadn't ended. No rate was checked for a precursor of Mo, Ru or Hf, on a native oxide, or for any precursor on a layer.", "Outside the rates, energies are electronic ones, extrapolated to no smearing, with no zero-point, thermal or entropy terms and no spin–orbit coupling. They hold for this slab and coverage, and the slab's size wasn't varied for this case.", "The layer is one small, perfect patch, and its neighbours' rearranging adds noise to every energy. A molecule beside a gap, a step or an earlier loss may go much sooner. One that has made further bonds to the face or to its neighbours, which this layer leaves out, may go much later.", "These are calculated steps on ideal slabs, and no forecast of whether or where a film grows, even where the methods agree. A rule that we built on such steps called 22 of 50 published cases of selective deposition rightly (44%), where always saying “no selectivity” gets 25.", "The Si₃N₄ slab isn't in its lowest form. The values here count from the slab as it was prepared, unless they say otherwise."], "doubts": ["This is one patch of 1.2 nm² of one glass, whose sites differ from each other and from other patches'. Its top has tetrahedra that share an edge, which may be unusually reactive.", "Some of these results are doubtful; see the notes after them."], "binding": {"value": {"quantity": "adsorption energy, which is negative where it binds. With its sign turned it's the barrier to desorption, if none lies in the way of adsorption", "eV": {"r²SCAN+rVV10": -0.57, "HSE06-D3(BJ)": -0.48, "optB88-vdW": -0.51, "rev-vdW-DF2": -0.45, "ωB97M-V": -0.54}, "agreement": "The slab's 5 methods with dispersion agree on the sign, and span 0.12 eV, or 21% of r²SCAN+rVV10's value."}, "held_by": "2 hydrogen bonds between its H and the face's O", "shortest_distances_Å": {"its H to the face's O": 1.88}, "states": {"the surface alone": {"bonded_neighbours_Å": {"C96": "H98 1.10, O95 1.20, O97 1.34", "O103": "C104 1.20"}, "bader_charges_e": {"C96": 1.69, "O103": -1.21}, "gap_eV": {"r²SCAN+rVV10": 3.99, "HSE06-D3(BJ)": 4.94}, "band_edges_from_the_vacuum_eV": {"r²SCAN+rVV10": {"highest_filled": -6.1, "lowest_empty": -2.11}, "HSE06-D3(BJ)": {"highest_filled": -6.73, "lowest_empty": -1.79}}, "dipole_e_Å": -0.53}, "the free molecule": {"bonded_neighbours_Å": {"O111": "H112 0.96, H113 0.96", "H112": "O111 0.96"}, "bader_charges_e": {"O111": -1.13, "H112": 0.57}, "homo_lumo_gap_eV": {"r²SCAN+rVV10": 7.22, "HSE06-D3(BJ)": 7.97}}, "the bound molecule": {"bonded_neighbours_Å": {"C96": "H98 1.09, O95 1.20, O97 1.35", "O103": "C104 1.20", "O111": "H113 0.96, H112 0.97", "H112": "O111 0.97"}, "bader_charges_e": {"C96": 1.7, "O103": -1.22, "O111": -1.2, "H112": 0.61, "sum over the atoms from the gas": 0.0}, "gap_eV": {"r²SCAN+rVV10": 3.91, "HSE06-D3(BJ)": 4.86}, "dipole_e_Å": -0.55}}, "vibrations": {"method": "r²SCAN+rVV10, harmonic, with imaginary wavenumbers written as negative", "moving_atoms": "H2O2", "zero_point_energy_less_the_reactants_eV": 0.09, "wavenumbers_per_cm": [3821, 3585, 1657, 1172, 639, 466, 420, 313, 234, 187, 121, 80]}, "positions_Å": "O95 8.95 7.72 15.14; C96 7.75 7.69 15.09; O97 7.05 7.65 13.94; H98 7.08 7.72 15.96; O103 8.56 2.72 15.98; C104 8.88 2.28 14.90; O111 7.30 5.17 15.29; H112 7.79 4.40 15.64; H113 6.64 4.78 14.70"}, "reactions": [{"sort": "the group's replacement by the co-reactant", "equation": "CHO₂* + H₂O → HCOOH + OH*", "reacting_bonds": {"where_the_path's_search_began": "at a Si atom bonded to three N and one O, for the first molecule that was tried", "bonds_to_form": ["H112–O95", "O111–Si64"], "bonds_to_break": ["O111–H112", "O97–Si64"]}, "outcome": "One saddle was found on the path.", "values": [{"quantity": "barrier, from the bound molecule to the highest saddle", "eV": {"r²SCAN+rVV10": 0.78, "HSE06-D3(BJ)": 0.77, "optB88-vdW": 0.78, "rev-vdW-DF2": 0.7, "ωB97M-V": 0.89}, "agreement": "The slab's 5 methods with dispersion span 0.19 eV, or 24% of r²SCAN+rVV10's value."}, {"quantity": "energy of the highest saddle, from the reactants apart", "eV": {"r²SCAN+rVV10": 0.21, "HSE06-D3(BJ)": 0.29, "optB88-vdW": 0.28, "rev-vdW-DF2": 0.25, "ωB97M-V": 0.35}, "agreement": "The slab's 5 methods with dispersion agree on the sign, and span 0.14 eV, or 67% of r²SCAN+rVV10's value."}, {"quantity": "reaction energy with all the products on the surface, from the reactants apart", "eV": {"r²SCAN+rVV10": -0.29, "HSE06-D3(BJ)": -0.23, "optB88-vdW": -0.22, "rev-vdW-DF2": -0.17, "ωB97M-V": -0.23}, "agreement": "The slab's 5 methods with dispersion agree on the sign, and span 0.12 eV, or 41% of r²SCAN+rVV10's value."}, {"quantity": "reaction energy with the by-product in the gas, from the reactants apart", "eV": {"r²SCAN+rVV10": -0.11, "HSE06-D3(BJ)": -0.09, "optB88-vdW": -0.07, "rev-vdW-DF2": -0.13, "ωB97M-V": -0.07}, "agreement": "The slab's 5 methods with dispersion agree on the sign, and span 0.06 eV, or 55% of r²SCAN+rVV10's value."}, {"quantity": "desorption energy of the by-product, which includes the surface's relaxation afterwards, with no barrier searched for", "eV": {"r²SCAN+rVV10": 0.18, "HSE06-D3(BJ)": 0.14, "optB88-vdW": 0.15, "rev-vdW-DF2": 0.03, "ωB97M-V": 0.16}, "agreement": "The slab's 5 methods with dispersion agree on the sign, and span 0.15 eV, or 83% of r²SCAN+rVV10's value."}], "states": [{"state": "the path's start", "is": "a minimum", "energy_eV": -0.47, "lengths_Å": {"H112–O95": 2.9, "O111–Si64": 3.99, "O111–H112": 0.97, "O97–Si64": 1.68}}, {"state": "the saddle", "is": "a saddle", "energy_eV": 0.21, "lengths_Å": {"H112–O95": 1.28, "O111–Si64": 1.84, "O111–H112": 1.13, "O97–Si64": 1.86}, "angles_deg": {"O111–H112–O95": 156, "H112–O111–Si64": 112, "O97–Si64–O111": 80}, "imaginary_wavenumber_per_cm": 174, "bonded_neighbours_Å": {"Si64": "N65 1.71, N43 1.76, N55 1.77, O111 1.84, O97 1.86", "O95": "C96 1.24", "O97": "C96 1.29, Si64 1.86", "O111": "H113 0.97, H112 1.13, Si64 1.84", "H112": "O111 1.13"}, "bader_charges_e": {"Si64": 3.27, "O95": -1.21, "O97": -1.37, "O111": -1.36, "H112": 0.65}, "gap_eV": {"r²SCAN+rVV10": 3.67, "HSE06-D3(BJ)": 4.81}, "dipole_e_Å": -0.41}, {"state": "the path's end", "is": "a minimum", "energy_eV": -0.29, "lengths_Å": {"H112–O95": 0.99, "O111–Si64": 1.67, "O111–H112": 1.68, "O97–Si64": 3.13}, "bonded_neighbours_Å": {"Si64": "O111 1.67, N65 1.68, N43 1.69, N55 1.71", "O95": "H112 0.99, C96 1.32", "O97": "C96 1.21", "O111": "H113 0.96, Si64 1.67", "H112": "O95 0.99"}, "bader_charges_e": {"Si64": 3.26, "O95": -1.2, "O97": -1.25, "O111": -1.42, "H112": 0.64}, "gap_eV": {"r²SCAN+rVV10": 3.92, "HSE06-D3(BJ)": 4.87}, "dipole_e_Å": -0.45}, {"state": "the surface after the step", "is": "a minimum", "lengths_Å": {"O111–Si64": 1.64}, "bonded_neighbours_Å": {"Si64": "O111 1.64, N43 1.69, N65 1.69, N55 1.72", "O111": "H113 0.96, Si64 1.64"}, "bader_charges_e": {"Si64": 3.26, "O111": -1.44}, "gap_eV": {"r²SCAN+rVV10": 3.93, "HSE06-D3(BJ)": 4.88}, "band_edges_from_the_vacuum_eV": {"r²SCAN+rVV10": {"highest_filled": -6.06, "lowest_empty": -2.13}, "HSE06-D3(BJ)": {"highest_filled": -6.69, "lowest_empty": -1.81}}, "dipole_e_Å": -0.52}, {"state": "the leaving gas", "is": "a molecule of CH₂O₂", "lengths_Å": {"H112–O95": 0.97}, "bonded_neighbours_Å": {"O95": "H112 0.97, C96 1.34", "O97": "C96 1.20", "H112": "O95 0.97"}, "bader_charges_e": {"O95": -1.15, "O97": -1.21, "H112": 0.59}, "homo_lumo_gap_eV": {"r²SCAN+rVV10": 6.06, "HSE06-D3(BJ)": 7.47}}], "vibrations_at_its_top": {"method": "r²SCAN+rVV10, harmonic, with imaginary wavenumbers written as negative", "moving_atoms": "CH3O4Si", "zero_point_energy_less_the_reactants_eV": 0.06, "wavenumbers_per_cm": [3726, 3112, 1865, 1692, 1409, 1343, 1230, 1165, 1132, 1073, 943, 801, 637, 615, 602, 521, 453, 411, 390, 330, 268, 227, 191, 168, 131, 51, -152]}, "positions_Å": {"the saddle": "N43 6.94 7.62 11.18; N55 8.96 8.82 12.17; Si64 7.86 7.53 12.69; N65 8.77 6.09 12.60; O95 7.00 6.59 15.70; C96 6.28 6.27 14.73; O97 6.40 6.74 13.54; H98 5.45 5.58 14.87; O111 8.05 8.24 14.38; H112 7.71 7.53 15.18; H113 8.88 8.72 14.52", "the surface after the step": "N43 7.06 7.58 11.08; N55 8.94 8.86 12.37; Si64 7.90 7.50 12.54; N65 8.70 6.01 12.52; O111 7.04 7.60 13.94; H113 6.65 6.79 14.28"}}], "rates": {"about": "Rates are by transition-state theory, from each named method's energies on r²SCAN+rVV10's structures, with a value for each temperature. The spread is the range of the methods' logarithms. rev-vdW-DF2 and optB88-vdW are close kin, so their agreement shows little. Gases are ideal, with their translation, rigid rotation, symmetry number and spin. Calculated vibrations are r²SCAN+rVV10's harmonic ones, of the whole molecule and of the surface's light atoms that it engages. A small imaginary one counts as real, and any under 50 cm⁻¹ is raised to that. Every site is taken to cover 0.2 nm², to match the calculated one, to ignore its neighbours and to trap each molecule that strikes it while it's empty. Desorption follows from that by detailed balance. “At once” marks a constant over kT/h, about 10¹³ s⁻¹, where this theory fails and no spread is given. A reaction's rate is how fast an unreacted site is converted for good, if that were its only reaction. A layer's group that leaves as a molecule counts as lost only once it's in the gas. The rate includes the wait for a molecule, so it can't exceed the collisions, and methods that all reach that limit may still differ on the barrier. Tunnelling, other conformers and a weakly bound molecule's free gliding are left out, so the spread isn't the whole error. These are single steps on an ideal face, and not rates of growth.", "celsius": [150, 250, 350, 450], "gas_pressure_Pa": 10, "log10_collisions_with_a_site_per_second": [4.8, 4.7, 4.7, 4.7], "the_whole_molecule": {"vibrations": "calculated", "entropy_of_adsorption_J_per_mol_K_at_250_C_and_1_bar": -135, "desorption": {"log10_prefactor_per_second_at_250_C": 15.6, "arrhenius_activation_energy_eV_at_250_C": {"r²SCAN+rVV10": 0.46, "rev-vdW-DF2": 0.34, "optB88-vdW": 0.39, "HSE06-D3(BJ)": 0.36, "ωB97M-V": 0.43}, "log10_rate_constant_per_second": {"r²SCAN+rVV10": [10.1, 11.2, 11.9, 12.3], "rev-vdW-DF2": [11.5, 12.3, 12.8, "at once"], "optB88-vdW": [10.9, 11.8, 12.4, 12.8], "HSE06-D3(BJ)": [11.2, 12.1, 12.6, 13.0], "ωB97M-V": [10.5, 11.5, 12.1, 12.5], "spread": [1.4, 1.1, 0.9, null]}}, "log10_share_of_sites_taken_if_it_did_not_react": {"r²SCAN+rVV10": [-5.3, -6.4, -7.2, -7.7], "rev-vdW-DF2": [-6.8, -7.6, -8.1, -8.5], "optB88-vdW": [-6.1, -7.1, -7.7, -8.1], "HSE06-D3(BJ)": [-6.5, -7.4, -7.9, -8.3], "ωB97M-V": [-5.7, -6.7, -7.4, -7.9], "spread": [1.5, 1.2, 0.9, 0.8]}}, "reactions": [{"equation": "CHO₂* + H₂O → HCOOH + OH*", "vibrations": "calculated", "over_its_transition_state_from_the_bound_molecule": {"log10_prefactor_per_second_at_250_C": 10.9, "arrhenius_activation_energy_eV_at_250_C": {"r²SCAN+rVV10": 0.71, "rev-vdW-DF2": 0.63, "optB88-vdW": 0.71, "HSE06-D3(BJ)": 0.69, "ωB97M-V": 0.81}, "log10_rate_constant_per_second": {"r²SCAN+rVV10": [2.5, 4.1, 5.2, 6.0], "rev-vdW-DF2": [3.5, 4.9, 5.9, 6.6], "optB88-vdW": [2.5, 4.2, 5.2, 6.0], "HSE06-D3(BJ)": [2.7, 4.3, 5.3, 6.1], "ωB97M-V": [1.2, 3.1, 4.4, 5.3], "spread": [2.3, 1.8, 1.5, 1.3]}}, "log10_reverse_rate_constant_per_second": {"r²SCAN+rVV10": [7.0, 8.0, 8.6, 9.1], "rev-vdW-DF2": [8.0, 8.8, 9.3, 9.7], "optB88-vdW": [7.1, 8.0, 8.7, 9.1], "HSE06-D3(BJ)": [6.8, 7.8, 8.5, 9.0], "ωB97M-V": [6.1, 7.3, 8.0, 8.6], "spread": [1.9, 1.5, 1.3, 1.1]}, "desorption_of_its_by_product": "at once", "log10_chance_that_a_colliding_molecule_reacts_before_it_leaves": {"r²SCAN+rVV10": [-7.6, -7.0, -6.6, -6.3], "rev-vdW-DF2": [-8.1, -7.4, -7.0, -6.6], "optB88-vdW": [-8.4, -7.7, -7.2, -6.8], "HSE06-D3(BJ)": [-8.6, -7.8, -7.3, -6.9], "ωB97M-V": [-9.2, -8.4, -7.7, -7.3], "spread": [1.6, 1.4, 1.1, 1.0]}, "log10_rate_per_site_per_second": {"r²SCAN+rVV10": [-2.8, -2.3, -1.9, -1.7], "rev-vdW-DF2": [-3.3, -2.7, -2.3, -1.9], "optB88-vdW": [-3.6, -2.9, -2.5, -2.1], "HSE06-D3(BJ)": [-3.8, -3.1, -2.6, -2.2], "ωB97M-V": [-4.4, -3.6, -3.0, -2.6], "spread": [1.6, 1.3, 1.1, 0.9]}}]}, "notes_on_the_results": {"doubts": ["The layer is crowded, in that its weakest molecule gains 0.3 eV less than a lone one in r²SCAN+rVV10. Any one molecule's loss can relieve that, so a fast loss may only thin the layer."]}, "run_times": ["r²SCAN+rVV10 relaxation, with the learned potential PET-MAD choosing the steps, 5 runs (108 to 113 atoms): 35 to 159 s each on 16 vCPUs (AMD EPYC, Intel Xeon).", "r²SCAN+rVV10 single point, with a search for lower electronic states, 8 runs (108 to 113 atoms): 47 to 175 s each on 16 vCPUs (AMD EPYC, Intel Xeon).", "r²SCAN+rVV10 relaxation of a molecule in the DFT code, with the learned potential PET-MAD choosing the steps, 2 runs (3 to 5 atoms): 14 to 20 s each on 8 vCPUs (AMD EPYC).", "r²SCAN+rVV10 single point of a molecule in the DFT code, with a search for lower electronic states, 2 runs (3 to 5 atoms): 15 to 23 s each on 8 vCPUs (AMD EPYC).", "search for the step's paths with the learned potential PET-MAD and D3(BJ) (113 atoms): 2,524 s on 32 vCPUs (Intel Xeon).", "r²SCAN+rVV10 search for saddles and their ends in the DFT code, with the learned potential PET-MAD choosing the steps (113 atoms): 3,358 s on 16 vCPUs (Intel Xeon).", "anneals by molecular dynamics, and relaxations with a learned potential, and not DFT (108 atoms): 64 s on one shared H100.", "rev-vdW-DF2 single point of a molecule in the DFT code, with a search for lower electronic states, 2 runs (3 to 5 atoms): 9 to 17 s each on 8 vCPUs (AMD EPYC).", "optB88-vdW single point of a molecule in the DFT code, with a search for lower electronic states, 2 runs (3 to 5 atoms): 16 to 17 s each on 8 vCPUs (AMD EPYC).", "HSE06-D3(BJ) single point of a molecule in the DFT code, with a search for lower electronic states, 2 runs (3 to 5 atoms): 10 to 19 s each on 8 vCPUs (AMD EPYC).", "ωB97M-V single point of a molecule in the DFT code, with a search for lower electronic states, 2 runs (3 to 5 atoms): 44 to 50 s each on 8 vCPUs (AMD EPYC).", "rev-vdW-DF2 single point, with a search for lower electronic states (110 atoms): 35 s on 16 vCPUs (AMD EPYC).", "optB88-vdW single point, with a search for lower electronic states (110 atoms): 89 s on 16 vCPUs (Intel Xeon).", "HSE06-D3(BJ) single point, with a search for lower electronic states (110 atoms): 262 s on 16 vCPUs (Intel Xeon).", "ωB97M-V single point, with a search for lower electronic states (110 atoms): 654 s on 16 vCPUs (Intel Xeon).", "rev-vdW-DF2 single points on 4 structures in the DFT code, with a search for lower electronic states (113 atoms): 540 s on 16 vCPUs (Intel Xeon).", "optB88-vdW single points on 4 structures in the DFT code, with a search for lower electronic states (113 atoms): 303 s on 16 vCPUs (Intel Xeon).", "HSE06-D3(BJ) single points on 4 structures in the DFT code, with a search for lower electronic states (113 atoms): 1,043 s on 16 vCPUs (Intel Xeon).", "ωB97M-V single points on 4 structures in the DFT code, with a search for lower electronic states (113 atoms): 2,936 s on 16 vCPUs (Intel Xeon).", "r²SCAN+rVV10 force constants by finite differences in the DFT code, 8 runs (108 to 113 atoms): 78 to 679 s each on 16 vCPUs (AMD EPYC, Intel Xeon).", "r²SCAN+rVV10 force constants by finite differences in the DFT code, 2 runs (3 to 5 atoms): 57 to 112 s each on 8 vCPUs (AMD EPYC, Intel Xeon)."]}